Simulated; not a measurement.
{"formula": "RbGaH2AsO4F3", "space_group": "C2/c", "property": "Seebeck coefficient against doping and temperature", "of": {"carriers": "electrons"}, "method": {"name": "Boltzmann equation at a constant relaxation time, on HSE06's bands with spin–orbit coupling, as our own script fitted them to its levels and r²SCAN's", "program": "The DFT code and BoltzTraP2 26.3.1", "known_error": "In our only tests with gaps over 1 eV in r²SCAN, on three oxides and TiCoSb, whose gaps reach 2.2 eV, it fell short of all 14 measured coefficients, typically by a third."}, "notes": ["BoltzTraP2 interpolated the bands from 107 k-points that symmetry leaves distinct, and misses further points near the edges by about 2 meV.", "Each mass is that of one parabolic band with as many electrons and the same conductivity or Seebeck coefficient.", "The values without an axis are for grains of all orientations side by side. In so low a symmetry the axes are the conductivity's principal ones, which are found anew at each doping and temperature.", "While one sign of carrier conducts, the coefficient depends on how the relaxation time changes with energy, and not on its length. The second set of values has scattering in proportion to the density of states, which in doped crystals missed measurements by more, nearly always falling short, and sometimes had the wrong sign.", "The highest power factor is sought among the dopings of 10¹⁷ to 10²¹ per cm³ that give the coefficient the carriers' own sign, and leave the Fermi level within 0.5 eV of the gap.", "Doping only moves the Fermi level in the static crystal's bands, which is crude at 10²¹ per cm³. Phonon drag and polarons are left out, and whether the crystal can be so doped or so heated isn't calculated.", "The remaining notes are on the crystal's structure and ground state.", "The gap in r²SCAN is typically 20 to 30% too narrow, by our tests."], "caution": "Some of these results are doubtful; see the notes after them.", "values": {"net_doping_per_cm3": [1e+18, 1e+19, 1e+20, 1e+21], "seebeck_coefficient_microvolt_per_K": {"300 K": [-410, -219, -73, null], "600 K": [-501, -306, -130, null], "900 K": [-555, -358, -173, null]}, "seebeck_coefficient_with_scattering_by_density_of_states_microvolt_per_K": {"300 K": [-360, -174, -47, null], "600 K": [-451, -257, -92, null], "900 K": [-504, -308, -128, null]}, "seebeck_coefficient_by_axis_microvolt_per_K": {"best conducting": {"300 K": [-410, -219, -73, null], "600 K": [-501, -306, -130, null], "900 K": [-555, -358, -173, null]}, "second": {"300 K": [-410, -219, -73, null], "600 K": [-501, -306, -130, null], "900 K": [-555, -358, -173, null]}, "third": {"300 K": [-410, -218, -72, null], "600 K": [-501, -305, -130, null], "900 K": [-555, -358, -173, null]}}, "conductivity_over_relaxation_time_1e18_per_ohm_m_s": {"300 K": [0.053, 0.52, 5.0, null], "600 K": [0.051, 0.51, 4.9, null], "900 K": [0.049, 0.49, 4.8, null]}, "conductivity_over_relaxation_time_by_axis_1e18_per_ohm_m_s": {"best conducting": {"300 K": [0.056, 0.56, 5.3, null], "600 K": [0.054, 0.54, 5.2, null], "900 K": [0.052, 0.52, 5.1, null]}, "second": {"300 K": [0.053, 0.53, 5.0, null], "600 K": [0.051, 0.51, 4.9, null], "900 K": [0.05, 0.49, 4.8, null]}, "third": {"300 K": [0.049, 0.49, 4.7, null], "600 K": [0.048, 0.47, 4.6, null], "900 K": [0.046, 0.46, 4.5, null]}}, "fermi_level_above_the_conduction_band_bottom_eV": {"300 K": [-0.06, 0.01, 0.14, null], "600 K": [-0.17, -0.05, 0.12, null], "900 K": [-0.31, -0.12, 0.1, null]}, "conductivity_mass_in_electron_masses": {"300 K": [0.53, 0.54, 0.56, null], "600 K": [0.55, 0.56, 0.57, null], "900 K": [0.57, 0.57, 0.59, null]}, "seebeck_mass_in_electron_masses": {"300 K": [0.52, 0.52, 0.54, null], "600 K": [0.53, 0.53, 0.54, null], "900 K": [0.54, 0.54, 0.54, null]}, "highest_power_factor_over_relaxation_time_1e10_W_per_m_K2_s": {"300 K": 3.0, "600 K": 8.3, "900 K": 15}, "doping_at_that_power_factor_per_cm3": {"300 K": 4e+19, "600 K": 9e+19, "900 K": 2e+20}, "seebeck_coefficient_at_that_power_factor_microvolt_per_K": {"300 K": -128, "600 K": -135, "900 K": -136}, "gap_of_these_bands_eV": 6.6}, "structure": {"cell": {"a": 11.887, "b": 8.628, "c": 7.281, "beta": 120.76}, "sites": [["Rb", "4c", 0.25, 0.25, 0], ["Ga", "4a", 0, 0, 0], ["H", "8f", 0.2014, 0.4123, 0.4188], ["As", "4e", 0, 0.3022, 0.25], ["O", "8f", 0.0645, 0.2001, 0.132], ["O", "8f", 0.1214, 0.4236, 0.4286], ["F", "4e", 0, 0.9173, 0.25], ["F", "8f", 0.1735, 0.0661, 0.6095]], "relaxed_in": "r²SCAN", "starting_structure": "a calculated one from the Materials Cloud three-dimensional crystals database, as copied in the data set Massive Atomic Diversity"}, "ground_state": {"method": "r²SCAN", "program": "dft", "energy_above_hull_meV_per_atom": 0, "magnetic_order": "none"}, "notes_on_the_results": {"notes": ["The bands are r²SCAN's, corrected by a fit to HSE06's own levels at 37 k-points. Near the edges the fit misses a point that is left out of it by about 4 meV, on average.", "The bands have a gap of 6.60 eV, against a gap of 5.30 eV in r²SCAN with spin–orbit coupling.", "Within 0.3 eV of their bottom, the conduction bands have minima at Γ (one valley).", "A null Seebeck coefficient at one doping is where the Fermi level would lie over 0.5 eV beyond the gap, which wasn't calculated."]}, "run_times": {"this_property": ["r²SCAN+SOC single point with band energies, 4 runs (24 atoms, 36 k-points): from 15 s (bands at 7 k-points) to 50 s (bands at 82 k-points) on 16 vCPUs (AMD EPYC), summing to 2.0 min.", "Gaussian-process model of a hybrid's correction to the bands, 3 runs: 1 to 2 s each on 4 vCPUs (AMD EPYC), summing to 5 s.", "HSE06+SOC single point with band energies, 3 runs (24 atoms, 16 k-points, light settings): from 65 s (bands at 9 k-points) to 1.7 min (bands at 12 k-points) on 32 vCPUs, summing to 4.4 min.", "BoltzTraP2, band interpolation and Boltzmann transport (24 atoms, 13 bands, 107 irreducible k-points): 4 s on 4 vCPUs (AMD EPYC).", "BoltzTraP2, band interpolation and search for valleys (24 atoms, 13 bands, 107 irreducible k-points): 3 s on 4 vCPUs (AMD EPYC).", "Together these used 2.9 vCPU-hours."]}}